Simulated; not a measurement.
{"formula": "SrCaZnGa", "space_group": "Amm2", "property": "Bader charges", "method": {"name": "r²SCAN, with Bader's analysis of the density", "program": "our DFT code", "known_error": "In our tests on over 100 crystals, our DFT code's and VASP's mean charges of an element differed by 0.01 e in the median, and by about 0.3 e at most, in perchlorates, where our DFT code's match a calculation with all the electrons."}, "notes": ["A Bader charge is not an oxidation state: in a salt it's usually smaller, and in an alloy it also counts how the atoms share the space.", "Our own script averages the atoms' charges, and gives any maximum of the density on a bond between two like atoms of a non-metal or metalloid to those atoms.", "Electrons between the atoms, as in an electride, count as an atom's unless the density has a maximum there."], "structure": {"cell": {"a": 4.545, "b": 4.162, "c": 12.028}, "sites": [["Sr", "2a", 0, 0, 0], ["Ca", "2b", 0.5, 0, 0.2876], ["Zn", "2b", 0.5, 0, 0.5982], ["Ga", "2a", 0, 0, 0.7144]], "relaxed_in": "r²SCAN", "starting_structure": "a calculated one from the Alexandria database"}, "values": {"mean_charges_e": {"Sr": 1.27, "Ca": 1.3, "Zn": -1.16, "Ga": -1.42}, "mean_basin_volumes_Å3": {"Sr": 22.8, "Ca": 17.4, "Zn": 35.0, "Ga": 38.5}}, "ground_state": {"method": "r²SCAN", "program": "our DFT code", "energy_above_hull_meV_per_atom": 48, "magnetic_order": "none"}, "run_times": {"this_property": ["Our DFT code, r²SCAN single point with Bader charges (4 atoms, 1,920 k-points): 89 s on 4 vCPUs (Intel Xeon)."]}}